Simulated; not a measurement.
{"formula": "AgInGeTe4", "space_group": "I-4", "property": "point defect", "of": {"defect": "In on Ag's site"}, "method": {"name": "r²SCAN+rVV10 supercell at one k-point, searched from several starting structures in PBEsol, corrected for its size, and set against HSE06's band edges", "program": "VASP 6.6.1, with our DFT code for the band edges and the permittivity, and pydefect 0.10.1 for the correction"}, "notes": ["Charges from +2 to 0 were calculated, in a supercell of 56 atoms whose images lie 12.3 Å apart. There, at one mean-value k-point, away from Γ, VASP relaxed eleven defect structures with PBEsol, and then, with r²SCAN+rVV10, the best at each charge that the defect held. A relaxation stops, often at its first step in the second functional, once it is predicted to gain under 4 meV more in the first or 8 meV in the second, and that gain is counted. One that runs out of steps may have up to 50 meV left. The size correction (after Kumagai and Oba) uses a static permittivity of 13.3 to 14.3 by axis.", "Only the nearest neighbours are listed, so longer bonds may be left out.", "The remaining notes are on the crystal's structure and ground state.", "r²SCAN+rVV10 puts Cu's and Ag's filled d levels too high, so such a compound's gap is typically 0.6 to 1.1 eV too narrow, and can close.", "With spin–orbit coupling a gap in r²SCAN+rVV10 is usually too narrow, so it needn't be nearer the real one than the gap without."], "caution": "Some of these results are doubtful; see the notes after them.", "structure": {"cell": {"a": 6.145, "c": 11.901}, "sites": [["Ag", "2a", 0, 0, 0], ["In", "2c", 0, 0.5, 0.25], ["Ge", "2b", 0, 0, 0.5], ["Te", "8g", 0.2054, 0.2677, 0.6329]], "relaxed_in": "r²SCAN+rVV10", "starting_structure": "a guess, made by putting other elements into another crystal's structure, and relaxing or resizing it with learned potentials"}, "values": {"host_band_gap_eV": 1.35, "stable_charges": null, "transition_levels": [{"charges": "+2/+1", "above_valence_band_eV": null, "below_conduction_band_eV": null}], "formation_energy_with_fermi_level_at_valence_band_top_eV": {"+2": -0.15, "+1": null}, "formation_energy_with_fermi_level_in_mid_gap_eV": 1.2, "growth_for_these_energies": {"favours_the_defect": "most", "chemical_potentials_from_elements_at_0_K_eV": {"In": -0.98, "Ag": -0.09}, "in_equilibrium_with": ["solid AgInTe₂ from the Materials Project", "solid InGeTe₃ (structure by analogy)"]}, "opposite_growth": {"chemical_potentials_from_elements_at_0_K_eV": {"In": -1.27, "Ag": -0.12}, "in_equilibrium_with": ["elemental Te", "solid Ag₈GeTe₆ (structure by analogy)", "solid GeTe from Alexandria"], "adds_to_formation_energy_eV": 0.25}, "unpaired_electrons": {"+2": 0, "+1": 1}}, "ground_state": {"method": "r²SCAN+rVV10", "program": "our DFT code", "energy_above_hull_meV_per_atom": 0, "magnetic_order": "none"}, "notes_on_the_results": {"notes": ["Aligned by the mean electrostatic potential, HSE06's valence-band top lies 0.22 eV below r²SCAN+rVV10's, and its conduction-band bottom 0.20 eV above r²SCAN+rVV10's, whose gap is 0.93 eV with the supercell's settings. These values leave out spin–orbit coupling, which narrows the ground state's gap by 0.24 eV. Unless it is said below, a deep level stays put while those edges move, so its depth changes by that edge's shift.", "At a charge of +2, it has 4 Te at 2.83 Å, where Ag had 4 Te at 2.80 Å. At a charge of 0, it has 4 Te at 2.99 to 3.08 Å, where Ag had 4 Te at 2.80 Å, and lies 0.5 Å off the site.", "The following capture's numbers are only for information, and aren't settled, since the energy of one of its two charges isn't. At a charge of +1 the defect can capture an electron from the conduction-band bottom, which frees 0.68 eV. Its luminescence isn't settled, since with the atoms held the charge of 0 didn't stay on the defect, so these numbers are only for information. The atoms then move, by 6.6 amu^½ Å in mass-weighted distance, and give 0.22 eV to phonons, so the emission peaks at 0.47 eV. By the forces that set off that motion, the phonons' mean energy is 10 meV, and so the Huang–Rhys factor is 21. That makes the band 0.11 eV wide at half its height in the cold, and 0.25 eV at 300 K. The two states' parabolas cross 0.25 eV up, which is the classical barrier to capture without light. Any error in HSE06's gap passes into these energies. This capture is at the level (+1/0), 0.66 eV above the valence-band top and 0.68 eV below the conduction-band bottom. That isn't among the levels above, since the state at a charge of +1 misses being stable by 0.22 eV where it comes nearest. In that state, with one unpaired electron and 45% of the atoms' spin on one In, one Ge and two Te, it has 4 Te at 2.90 Å, where Ag had 4 Te at 2.80 Å.", "No run was made at a negative charge, since the search stops where PBEsol shows no level of the defect's own for more electrons, so such a state isn't ruled out.", "The charge +1 misses being stable by 0.22 eV. But its electron is taken to move with the conduction-band bottom from r²SCAN to HSE06, which adds 0.20 eV, while those at 0 aren't, in much the same structure. So it may be stable, and its energy and levels aren't settled. Whether a charge more negative than +1 is stable isn't known, since that turns on an energy that this method can't give.", "These numbers aren't settled, and are only for information. The charges that came out stable are +2 and 0. With the Fermi level at the valence-band top, the formation energy came out at 0.96 eV at a charge of +1 and 1.62 eV at 0. Counted from the valence-band top, the runs put the level (+2/0) at 0.89 eV.", "With the Fermi level less than 0.07 eV above the valence-band top its energy is below zero, so it would form until it had pushed the Fermi level back."], "on_the_method": {"known_error": "This sort of defect wasn't checked systematically, but donors' levels deeper than 0.1 eV were 0.4 eV from measured ones on average, and anion vacancies' 0.6 eV; formation energies were 0.5 eV off for Schottky and Frenkel pairs, nearly all in halides, and a like calculation of neutral oxygen vacancies was 0.8 eV off."}}, "run_times": {"this_property": ["Our DFT code, r²SCAN single point, 2 runs (7 atoms): 10 s (4×4×4 k-mesh) and 28 s (200 k-points) on 4 vCPUs (AMD EPYC).", "Our DFT code, r²SCAN single point with band energies, 2 runs (7 atoms, 5×5×5 k-mesh): 14 s (bands at 6 k-points) and 27 s (bands at 87 k-points) on 4 vCPUs (AMD EPYC).", "Our DFT code, HSE06 single point with band energies (7 atoms, 75 k-points, bands at 2 k-points): 72 s on 16 vCPUs (AMD EPYC).", "Our DFT code, HSE06 single point (7 atoms, 75 k-points): 80 s on 16 vCPUs (AMD EPYC).", "Our DFT code, r²SCAN single point with band energies (7 atoms, 75 k-points, bands at 4 k-points): 8 s on 4 vCPUs (AMD EPYC).", "Our DFT code, r²SCAN DFPT Γ-point phonons, permittivity and Born charges with their ground state (7 atoms, 5×5×5 k-mesh, 7×7×7 k-mesh for the density and further k-points of its own for the field's response): 2.8 min on 16 vCPUs (AMD EPYC).", "pydefect, finite-size charge corrections, 9 runs: 2 s each on 4 vCPUs (Intel Xeon), summing to 18 s.", "Its runs, timed or not, include those on the perfect crystal, and any on an element, but not those behind its hull of competing phases."]}}